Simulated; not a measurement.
{"formula": "Rb3Cd2Cl4F3", "space_group": "Imm2", "property": "Bader charges", "method": {"name": "r²SCAN+rVV10, with Bader's analysis of the density", "program": "our DFT code", "known_error": "In our tests on over 100 crystals, our DFT code's and VASP's mean charges of an element differed by 0.01 e in the median, and by about 0.3 e at most, in perchlorates, where our DFT code's match a calculation with all the electrons."}, "notes": ["Sites are numbered by element in the order of the structure's list, and are given only where an element's atoms differ by 0.05 e or more.", "A Bader charge is not an oxidation state: in a salt it's usually smaller, and in an alloy it also counts how the atoms share the space.", "Our own script averages the atoms' charges, and gives any maximum of the density on a bond between two like atoms of a non-metal or metalloid to those atoms.", "The remaining notes are on the crystal's structure and ground state.", "The gap of a halide in r²SCAN+rVV10 is typically 25 to 35% too narrow, by our tests."], "structure": {"cell": {"a": 4.432, "b": 25.374, "c": 5.209}, "sites": [["Rb", "2a", 0, 0, 0], ["Rb", "4d", 0, 0.1807, 0.1089], ["Cd", "4d", 0, 0.4119, 0.1201], ["Cl", "4d", 0, 0.3085, 0.117], ["Cl", "4d", 0, 0.4123, 0.6289], ["F", "2b", 0, 0.5, 0.1503], ["F", "4d", 0, 0.0874, 0.6518]], "relaxed_in": "r²SCAN+rVV10", "starting_structure": "a calculated one from the Alexandria database"}, "values": {"mean_charges_e": {"Rb": 0.87, "Cd": 1.37, "Cl": -0.74, "F": -0.8}, "charges_of_unlike_sites_e": {"Cl1": -0.77, "Cl2": -0.71}, "mean_basin_volumes_Å3": {"Rb": 26.9, "Cd": 14.8, "Cl": 32.3, "F": 16.6}}, "ground_state": {"method": "r²SCAN+rVV10", "program": "our DFT code", "energy_above_hull_meV_per_atom": 40, "magnetic_order": "none"}, "run_times": {"this_property": ["Our DFT code, r²SCAN+rVV10 single point with Bader charges (12 atoms, 144 k-points): 54 s on 4 vCPUs (Intel Xeon)."]}}